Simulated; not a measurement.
{"reaction": "[Cu(OH)]2 → 2 Cu(OH)", "what": "Splitting the dimer of hydroxocopper, in the gas", "ligands": {"OH": "hydroxo"}, "about": "Each species is calculated as one uncharged molecule in vacuum, in its lowest form found, whatever its form in a real solid, liquid or vapour. Molecules are chosen to fill series, and some have never been made.", "series": ["Splitting the dimer of M(OH), in the gas", "Splitting the dimer of CuZ, in the gas"], "method": {"program": "The DFT code, in Gaussian basis sets, with all electrons and scalar relativity (X2C).", "structures": "Shapes, conformers and spins were searched with the learned potential OrbMol-v2. The lowest few of each spin were then relaxed in PBE0-D3(BJ), which also gave the harmonic vibrations. That used x2c-TZVPPall on C and H, and the energies' basis on other atoms.", "energies": "Single points on those structures, each with a search for lower electronic states, in x2c-TZVPPall (quadruple zeta from K on) with added diffuse functions, and with no counterpoise correction. Open shells are unrestricted, and so is a singlet where that lowers it. Each species has the spin that is lowest in ωB97M-V, which is the main method. ωB97M(2) is a double hybrid. Its second-order term can fail badly for a partly filled d shell, above all in the first row.", "CCSD(T)": "On restricted Hartree–Fock orbitals, in x2c-TZVPPall, plus MP2's change on going to x2c-QZVPPall with added diffuse functions. Hf to Hg instead have cc-pwCVTZ-PP and cc-pwCVQZ-PP, with core potentials. The valence is correlated, with any shells just under it, and the rest is frozen. It isn't extrapolated to a complete basis.", "thermal_terms": "An ideal gas at 1 bar, of rigid rotors with PBE0-D3(BJ)'s unscaled harmonic vibrations. The entropy of modes under about 100 cm⁻¹ is damped by Grimme's formula. Only one conformer counts, so entropies and free energies of floppy molecules are rough. All the methods share these terms, and the spin–orbit shift.", "charges_and_bond_orders": "Intrinsic charges and spin populations come from the DFT code's own form of intrinsic atomic orbitals, and bond orders are Wiberg–Mayer indices in similar orbitals.", "spin_orbit_coupling": "Only degenerate radicals' first-order lowering is counted, from their PBE0 orbitals, or for a free atom from the DFT code's built-in PBE atom."}, "check_against_measurements": "This reaction counts as unchecked, as the check had too few cases like it. On 20 measured enthalpies of splitting dimers (halides of Li, Na, K, Al, Ga, In, Sn and Fe, and Al2Me6), ωB97M-V is off by a mean of 5 kJ/mol (3.1%), and passes the marks that were set beforehand.", "check_of_the_search": "Of 139 random reactions that were searched again, with 2.5 times the effort and other random starts, 0 of 263 species and 2 of 32 saddles came out over 4 kJ/mol lower. The largest fall in a barrier was 41 kJ/mol (13%). The reaction enthalpies moved by a mean of 0.1 kJ/mol (0.04%). That leaves out 1 whose repeat hadn't ended.", "doubts": ["Some of these results are doubtful; see the notes after them."], "products_less_reactants": {"enthalpy_at_298_K_kJ_per_mol": {"ωB97M-V": 189.4, "PBE0-D3(BJ)": 195.8, "r²SCAN-D4": 222.9, "ωB97M(2)": 212.0, "CCSD(T)": 218.5}, "agreement": "The 5 values agree on its sign. They span 33 kJ/mol, or 18% of ωB97M-V's.", "its_parts_kJ_per_mol": {"ωB97M-V electronic energy": 196.6, "spin–orbit shift": 0.0, "PBE0-D3(BJ) zero-point energy": -9.0, "heating to 298 K": 1.8}, "PBE0-D3(BJ)_entropy_at_298_K_J_per_mol_K": 143, "ωB97M-V_Gibbs_energy_at_1_bar_kJ_per_mol": {"298 K": 147, "500 K": 117, "700 K": 89}, "D3(BJ)_dispersion's_part_of_PBE0's_value_kJ_per_mol": 5.6}, "ceilings_on_the_rate": {"method": "A rough ceiling, as no path was searched: the equilibrium constant, times the rate at which the two products would rejoin if every collision of hard spheres 5 Å across did so, and at most kT/h. A barrier to rejoining, a change of spin or the need to line up makes the real rate lower, perhaps by powers of ten. It's the forward rate alone, in the high-pressure limit, so a small molecule at a reactor's pressure can be far slower, and a surface far faster. The rates aren't checked against measurements, and an error of 10 kJ/mol changes one 8-fold at 300 °C. The methods share their entropies, whose error can be tenfold too, and isn't in the spread.", "200 °C": {"log10_of_the_rate_per_s": {"ωB97M-V": -3.9, "PBE0-D3(BJ)": -4.6, "r²SCAN-D4": -7.6, "ωB97M(2)": -6.4, "CCSD(T)": -7.1}, "spread_across_methods_in_powers_of_ten": 3.7, "in_ωB97M-V": {"set_by": "the products' parting", "ΔH_kJ_per_mol": 187, "log10_of_the_prefactor_of_exp(−ΔH/RT)_per_s": 16.8}}, "300 °C": {"log10_of_the_rate_per_s": {"ωB97M-V": -0.3, "PBE0-D3(BJ)": -0.9, "r²SCAN-D4": -3.4, "ωB97M(2)": -2.4, "CCSD(T)": -3.0}, "spread_across_methods_in_powers_of_ten": 3.1, "in_ωB97M-V": {"set_by": "the products' parting", "ΔH_kJ_per_mol": 186, "log10_of_the_prefactor_of_exp(−ΔH/RT)_per_s": 16.6}}, "400 °C": {"log10_of_the_rate_per_s": {"ωB97M-V": 2.2, "PBE0-D3(BJ)": 1.7, "r²SCAN-D4": -0.4, "ωB97M(2)": 0.4, "CCSD(T)": -0.1}, "spread_across_methods_in_powers_of_ten": 2.6, "in_ωB97M-V": {"set_by": "the products' parting", "ΔH_kJ_per_mol": 184, "log10_of_the_prefactor_of_exp(−ΔH/RT)_per_s": 16.5}}}, "species": [{"species": "[Cu(OH)]2", "name": "hydroxocopper dimer", "formula": "H2Cu2O2", "spin": "singlet", "spins_tried": ["singlet", "quintet"], "starts_relaxed": {"by the learned potential": 54, "by DFT, until clearly higher": 5}, "in_PBE0-D3(BJ)": {"bonds_to_the_centre": [{"ligand": "OH", "count": 1, "distances_Å": {"Cu–O": 1.758}, "bond_order": 0.55, "relaxed_force_constant_N_per_m": 336, "ligand's_intrinsic_charge_e": -0.67}, {"ligand": "OH", "count": 1, "binds": "bridging", "distances_Å": {"Cu–O": [1.858, 1.88]}, "sum_of_those_bonds'_orders": 0.77, "ligand's_intrinsic_charge_e": -0.58}], "angles_degrees": {"O–Cu–O": [177]}, "distance_between_the_centres_Å": 2.392, "bond_order_between_the_centres": 0.28, "centre's_charge_e": {"intrinsic": 0.63, "Bader": 0.62}, "dipole_moment_D": 5.55, "highest_filled_level_eV": -6.22, "orbital_gap_eV": 3.09, "zero_point_energy_kJ_per_mol": 72.6, "entropy_at_298_K_J_per_mol_K": 346, "strongest_harmonic_infrared_bands_[cm⁻¹,km/mol]": [[126, 52], [663, 60], [678, 78], [790, 99], [3866, 54]], "atoms_Å": "Cu 0.000 0.000 0.000; O -0.177 1.112 -1.350; H -0.919 0.879 -1.910; Cu -0.686 0.354 2.265; O 0.195 -1.109 1.479; H 1.119 -1.191 1.725"}}, {"species": "Cu(OH)", "name": "hydroxocopper", "formula": "HCuO", "spin": "singlet", "spins_tried": ["singlet", "triplet"], "starts_relaxed": {"by the learned potential": 14, "by DFT, until clearly higher": 6}, "in_PBE0-D3(BJ)": {"bonds_to_the_centre": [{"ligand": "OH", "count": 1, "distances_Å": {"Cu–O": 1.763}, "bond_order": 0.73, "relaxed_force_constant_N_per_m": 310, "ligand's_intrinsic_charge_e": -0.61}], "centre's_charge_e": {"intrinsic": 0.61, "Bader": 0.56}, "dipole_moment_D": 3.79, "highest_filled_level_eV": -6.85, "orbital_gap_eV": 4.24, "zero_point_energy_kJ_per_mol": 31.8, "entropy_at_298_K_J_per_mol_K": 245, "strongest_harmonic_infrared_bands_[cm⁻¹,km/mol]": [[634, 40], [802, 72], [3876, 42]], "atoms_Å": "Cu 0.000 0.000 0.000; O -0.950 0.888 -1.190; H -0.386 1.514 -1.651"}}], "notes_on_the_results": {"doubts": ["ωB97M-V's reaction energy is 29 kJ/mol below CCSD(T)'s 226 (both electronic), so the main value is unsure.", "CCSD(T) is unsure for Cu(OH), whose T1 diagnostic is 0.041."], "remarks": ["The dimer is bridged by 1 OH."]}, "run_times": ["search over shapes, conformers and spins, with the learned potential OrbMol-v2, 2 runs (3 to 6 atoms): 31 to 80 s each on 4 vCPUs (AMD EPYC).", "PBE0-D3(BJ) relaxations and vibrations, in the DFT code (6 atoms): 632 s on 8 vCPUs (AMD EPYC).", "single points in four functionals, with PBE0's charges and bond orders, in the DFT code, 2 runs (3 to 6 atoms): 89 to 272 s each on 4 vCPUs (AMD EPYC).", "PBE0-D3(BJ) relaxations and vibrations, in the DFT code (3 atoms): 84 s on 4 vCPUs (AMD EPYC).", "CCSD(T) in a triple-zeta basis, and MP2 in a quadruple-zeta one, in the DFT code (6 atoms): 76 s on 8 vCPUs (AMD EPYC).", "CCSD(T) in a triple-zeta basis, and MP2 in a quadruple-zeta one, in the DFT code (3 atoms): 12 s on 4 vCPUs (AMD EPYC)."]}